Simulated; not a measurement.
{"material": "amorphous Si₉₁B₉ oxynitride with 90% N", "nominal_atomic_percent": {"B": 3.83, "N": 51.67, "O": 5.74, "Si": 38.75}, "how_its_cells_were_made": "The learned potential PET-MAD-S 1.6 cooled 6 melts of about 101 atoms (starting temperature 3900 to 4300 K) at 110 to 120 K/ps, with its pressure corrected to DFT's, to 45% of their starting temperature, and then to 300 K in a few ps. VASP, in r²SCAN+rVV10 without spin, then relaxed each glass's atoms and volume at 0 K. Springs kept the hot anions from pairing. So fast a quench leaves more disorder than a real glass has, and the composition may really crystallise or unmix.", "caution": "Some of these results are doubtful; see the notes after them.", "cell": "Number 4 of 6. One cell's values scatter about the glass's.", "atoms_in_the_cell": {"B": 4, "N": 54, "O": 5, "Si": 40}, "structure": {"method": "A learned potential's quench, last relaxed in r²SCAN+rVV10 by our DFT code.", "cubic_cell_side_angstrom": 10.456, "positions_angstrom": {"B": [[2.51, 0.98, 8.72], [5.05, 8.72, 9.79], [7.85, 6.29, 4.51], [6.93, 2.66, 9.09]], "N": [[2.43, 2.07, 9.74], [2.22, 3.04, 4.73], [6.97, 6.39, 10.21], [7.01, 3.94, 9.8], [1.95, 8.09, 2.74], [9.39, 9.38, 5.69], [7.0, 0.1, 2.01], [2.28, 7.0, 8.17], [5.56, 1.71, 0.73], [3.71, 9.06, 6.6], [8.75, 3.31, 7.04], [5.99, 4.93, 6.71], [7.44, 0.75, 6.2], [6.69, 8.58, 6.73], [2.59, 1.15, 7.14], [5.9, 9.13, 0.25], [0.48, 3.64, 1.02], [3.32, 3.67, 7.38], [5.54, 7.28, 2.07], [5.92, 2.69, 8.05], [8.66, 5.05, 1.41], [4.45, 8.31, 8.71], [7.14, 9.0, 4.06], [0.35, 5.16, 6.41], [0.35, 6.4, 1.13], [9.82, 9.84, 8.64], [6.41, 6.51, 4.46], [8.68, 2.2, 1.86], [2.31, 10.07, 9.18], [5.97, 2.69, 2.87], [7.3, 3.04, 5.1], [9.6, 10.13, 2.99], [3.2, 3.07, 2.12], [3.92, 10.2, 2.12], [3.16, 6.85, 0.5], [9.02, 6.52, 3.68], [4.81, 1.87, 5.64], [5.02, 4.74, 1.16], [7.8, 1.56, 9.27], [4.66, 4.25, 4.53], [4.57, 5.26, 9.02], [10.12, 1.47, 5.11], [9.64, 4.99, 9.25], [1.34, 9.19, 7.02], [10.23, 0.61, 0.25], [8.39, 5.49, 5.56], [8.24, 8.04, 1.58], [9.94, 3.76, 3.77], [1.82, 10.15, 4.51], [3.19, 5.71, 3.08], [4.23, 8.39, 4.18], [0.92, 1.68, 2.53], [2.13, 7.08, 5.47], [1.93, 4.82, 9.62]], "O": [[10.16, 7.38, 7.37], [0.94, 8.65, 0.29], [0.7, 3.07, 8.04], [5.34, 0.21, 7.87], [0.84, 5.68, 3.85]], "Si": [[5.3, 9.13, 7.4], [10.14, 8.98, 7.18], [8.21, 5.09, 10.18], [2.15, 3.42, 8.69], [10.4, 10.27, 4.55], [4.84, 3.05, 1.59], [9.95, 0.98, 1.9], [3.07, 6.05, 9.39], [5.24, 5.69, 5.38], [7.03, 1.77, 1.84], [9.24, 6.61, 1.98], [1.66, 7.52, 1.15], [1.12, 6.65, 6.86], [5.81, 5.11, 10.15], [3.19, 2.46, 6.15], [3.03, 9.38, 3.27], [8.07, 9.4, 2.68], [4.93, 4.11, 7.79], [4.22, 6.16, 1.76], [5.81, 7.92, 3.68], [8.58, 2.03, 5.81], [5.93, 1.38, 6.93], [0.66, 2.52, 4.1], [5.35, 0.03, 1.33], [0.46, 5.04, 0.03], [9.05, 0.65, 9.46], [6.73, 7.66, 0.87], [2.01, 6.73, 3.79], [0.72, 9.91, 9.83], [9.94, 5.29, 4.7], [2.35, 10.19, 6.15], [3.75, 7.58, 5.61], [10.05, 4.21, 7.68], [3.19, 4.03, 3.63], [2.71, 8.68, 8.11], [1.8, 2.54, 1.22], [5.71, 2.87, 4.51], [7.52, 4.27, 6.29], [9.53, 3.69, 2.08], [7.61, 9.5, 5.68]]}}, "density": {"method": "The volume that VASP's r²SCAN+rVV10 gave after the learned potential's quench.", "known_error": "It was 4% from the measured density (root mean square) in 45 oxide glasses and dense films.", "g_per_cm3": 2.91}, "thermal_conductivity": {"method": "Calculated by the harmonic theory of Allen and Feldman, in r²SCAN+rVV10 without spin, by our plane-wave PAW DFT code. That relaxed the cell's atoms again at its volume, to 0.003 eV/Å, and found its force constants by perturbation theory, at 500 eV and Γ. They were interpolated to 4×4×4 wavevectors. The long-ranged forces of the Born charges are left out in this cell, where the filled and empty levels at that k-point, which may be a defect's, lie within 0.5 eV, and the levels there are smeared by 0.05 eV. A mode's diffusivity sums its couplings to the others by the heat flux, and we gave that sum's delta function a Gaussian's standard deviation of 1.8 meV, which is four spacings of the lower half of the modes. The modes have Bose–Einstein statistics, and the structure is frozen at every temperature. Anharmonicity, the long free paths of sound waves, any electrons' heat and a film's interfaces are left out.", "known_error": "It usually reads low, and it failed its check on films. For about 55 bulk oxide glasses at room temperature, it gave a median 0.8 of the measured value, and 0.65 to 1.1 for eight in ten. About a quarter of those were measured as diffusivities, which we multiplied by our own heat capacities. For 19 oxide and nitride films the median was 0.8 too, but that range was 0.5 to 1.6, and it predicted the changes between one laboratory's films no better than assuming none. In–Zn and In–Ga–Zn oxides read 0.45 to 0.75, and no oxide of Hf or Zr could be checked. Other temperatures are nearly unchecked, and the cold values can be much lower still, as Si₃N₄'s was at 100 K.", "cautions": ["Some of these results are doubtful; see the notes after them."], "at_300_k_w_per_m_k": 1.29, "along_x_y_and_z_at_300_k_w_per_m_k": [1.52, 1.21, 1.15], "by_temperature_w_per_m_k": {"100 K": 0.481, "150 K": 0.781, "200 K": 1.01, "250 K": 1.17, "300 K": 1.29, "400 K": 1.45, "500 K": 1.53, "600 K": 1.59}, "notes_on_the_results": {"cautions": ["In this cell, halving or doubling the Gaussian changes the value at 100 K by 14%."]}}, "notes_on_the_results": {"caution": ["In this cell, as last relaxed in r²SCAN+rVV10 by our DFT code, boron has only two neighbours within 2 Å at 1 of 4 sites. The learned potential's fast quench often leaves such atoms, which a real glass needn't have. In r²SCAN+rVV10, cells with them typically have a harmonic mode at 1,800 to 2,100 cm⁻¹, which cells without them lack."]}, "run_times": ["r²SCAN+rVV10 relaxation, perturbation theory and Allen–Feldman sums in our DFT code (103 atoms): 256 s on 16 vCPUs (AMD EPYC)."]}